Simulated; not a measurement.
{"formula": "Ba3SiO3(PO4)(OH)", "space_group": "C2", "property": "band gap", "method": {"name": "HSE06, without phonons or spin–orbit coupling, but for the values that name the coupling", "program": "dft"}, "structure": {"cell": {"a": 14.517, "b": 5.706, "c": 9.822, "beta": 102.88}, "sites": [["Ba", "2a", 0, 0, 0], ["Ba", "2b", 0, 0.4902, 0.5], ["Ba", "4c", 0.1898, 0.502, 0.8965], ["Ba", "4c", 0.1954, 0.9849, 0.4019], ["H", "4c", 0.0039, 0.1877, 0.2702], ["Si", "4c", 0.1234, 0.0029, 0.7106], ["P", "4c", 0.1115, 0.4811, 0.2072], ["O", "4c", 0.0021, 0.0384, 0.681], ["O", "4c", 0.0023, 0.4497, 0.1803], ["O", "4c", 0.137, 0.707, 0.1384], ["O", "4c", 0.1427, 0.7657, 0.6328], ["O", "4c", 0.1498, 0.491, 0.3671], ["O", "4c", 0.1514, 0.2629, 0.1468], ["O", "4c", 0.1561, 0.9929, 0.8793], ["O", "4c", 0.1583, 0.236, 0.6432]], "relaxed_in": "r²SCAN", "starting_structure": "a calculated one from the Open Quantum Materials Database"}, "values": {"band_gap_eV": 6.85, "gap_type": "direct", "valence_top_at": "Γ", "conduction_bottom_at": "Γ", "least_direct_gap_eV": 6.85, "band_gap_with_spin_orbit_eV": 6.86}, "ground_state": {"method": "r²SCAN", "program": "dft", "energy_above_hull_meV_per_atom": 3, "band_gap_eV": 5.87, "magnetic_order": "none"}, "notes_on_the_results": {"notes": ["The gap with spin–orbit coupling is HSE06's, plus the 0.01 eV that the coupling adds to the gap in r²SCAN on this structure."], "on_the_method": {"known_error": "In our tests on 19 crystals other than halides to which it gave over 6 eV, HSE06 missed the measured gap, mostly an edge of absorption, by 0.65 eV on average, and was usually too narrow."}}, "run_times": {"this_property": ["HSE06 single point with band energies (28 atoms, 16 k-points, bands at 6 k-points): 62 s on 16 vCPUs (Intel Xeon).", "r²SCAN+SOC single point with band energies (28 atoms, 30 k-points, with a search for the band edges over many further k-points): 2.0 min on 16 vCPUs (Intel Xeon).", "Together these used 49 vCPU-minutes.", "Of these, the runs added for a study of the band edges with spin–orbit coupling (methods run: r²SCAN+SOC) used 33 vCPU-minutes.", "A calculation may also rest on runs that weren't added for it."]}}